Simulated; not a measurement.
{"formula": "Sc5TiAu4", "space_group": "P4/mmm", "property": "Mössbauer parameters", "of": {"nucleus": "197Au"}, "method": {"name": "r²SCAN", "program": "dft", "known_error": "Those of linear gold(I) were 11 to 38% too small, and those of square-planar gold(III) up to 1.9 mm/s off, most of all where the measured one is near zero. These runs use the DFT code's usual PAW data, as the ground state did."}, "notes": ["The hyperfine field rests on the calculated magnetic order, leaves out its orbital and dipolar parts, which can be as large, and isn't given as a value. It has hardly been tested at this nucleus, and may be several times off.", "Spin–orbit coupling is left out, which can move the gradients at and beside Au. In our tests it moved some heavy elements' by next to nothing, and Bi's in Bi₂Se₃ by over half.", "The gradients are those of the magnetic state, whose order, uneven filling of the orbitals or slight distortion can give a site a gradient or an asymmetry that the structure's symmetry forbids.", "A range runs over a site's atoms, which the magnetic state makes differ.", "The line was fitted to shifts from −1.47 to +2.45 mm/s, so one outside that range may be further off.", "The remaining notes are on the crystal's structure and ground state.", "r²SCAN can give a metal moments that are too large, or that the real one lacks, and can choose the wrong order."], "caution": "Some of these results are doubtful; see the notes after them.", "structure": {"cell": {"a": 3.357, "c": 17.533}, "sites": [["Sc", "1a", 0, 0, 0], ["Sc", "2g", 0, 0, 0.1952], ["Sc", "2g", 0, 0, 0.3907], ["Ti", "1d", 0.5, 0.5, 0.5], ["Au", "2h", 0.5, 0.5, 0.0981], ["Au", "2h", 0.5, 0.5, 0.2941]], "relaxed_in": "r²SCAN", "starting_structure": "a guess, made by putting other elements into a known structure and scaling its cell"}, "values": {"sites": {"Au1": {"isomer_shift_mm_per_s": null, "quadrupole_splitting_mm_per_s": {"from": -0.04, "to": 0.05}, "Vzz_1e21_V_per_m2": {"from": -0.39, "to": 0.5}, "asymmetry": 0, "Vzz_axis": "along c", "contact_hyperfine_field_T": null}, "Au2": {"isomer_shift_mm_per_s": null, "quadrupole_splitting_mm_per_s": {"from": -1.38, "to": -1.33}, "Vzz_1e21_V_per_m2": {"from": -13.1, "to": -12.5}, "asymmetry": 0, "Vzz_axis": "along c", "contact_hyperfine_field_T": null}}}, "ground_state": {"method": "r²SCAN", "program": "dft", "energy_above_hull_meV_per_atom": 76, "magnetic_order": "antiferromagnetic"}, "notes_on_the_results": {"notes": ["The parameters are for atoms at rest. Velocities are for the γ ray of 77.3 keV. The splitting has the sign of eQVzz, for the ground level's tabulated quadrupole moment Q of +547 mb (Stone, IAEA, INDC(NDS)-0833, 2021). A site's number counts its element's sites in the structure's order.", "At Au1 the isomer shift comes out as +5.76 mm/s.", "At Au1, a coarser mesh of k-points changes the quadrupole splitting by 0.01 mm/s.", "At Au1 the calculation gives a contact hyperfine field of size 4.3 to 7.9 T.", "At Au2 the isomer shift comes out as +5.84 mm/s.", "At Au2 the calculation gives a contact hyperfine field of size 10.8 to 11.9 T.", "By Löwdin's projections in the DFT code, Au1's d orbitals hold 9.60 electrons, and dxy + dx²−y² − (dxz + dyz)/2 − dz² is 0.00, with z along the axis of Vzz; Au2's d orbitals hold 9.60 electrons, and dxy + dx²−y² − (dxz + dyz)/2 − dz² is +0.01, with z along the axis of Vzz. These counts move charge from anions to cations, so they compare only between sites with like neighbours, and to about 0.03 electron. A positive imbalance makes Vzz more positive, but uneven p orbitals, which aren't counted, often outweigh it.", "The isomer shift is against a source in Pt, from the density at the nucleus by a straight line that is fitted to the measured shifts of 12 sites. It misses those by nearly a fifth of their range, so the shift isn't given as a value."]}, "run_times": {"this_property": ["r²SCAN single point with electric field gradients (40 atoms, 121 k-points, spin-polarised): 4.6 min on 16 vCPUs (Intel Xeon).", "r²SCAN single point with electric field gradients on a coarser k-mesh as a check (40 atoms, 81 k-points, spin-polarised): 3.6 min on 16 vCPUs (Intel Xeon).", "r²SCAN single point (40 atoms, 200 k-points, spin-polarised): 4.8 min on 16 vCPUs (AMD EPYC).", "Together these used 3.5 vCPU-hours."]}}